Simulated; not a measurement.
{"formula": "La2RhIr3Ga4", "space_group": "P-4m2", "property": "Bader charges", "method": {"name": "r²SCAN, with Bader's analysis of the density", "program": "our DFT code", "known_error": "In our tests on over 100 crystals, our DFT code's and VASP's mean charges of an element differed by 0.01 e in the median, and by about 0.3 e at most, in perchlorates, where our DFT code's match a calculation with all the electrons."}, "notes": ["Sites are numbered by element in the order of the structure's list, and are given only where an element's atoms differ by 0.05 e or more.", "A Bader charge is not an oxidation state: in a salt it's usually smaller, and in an alloy it also counts how the atoms share the space.", "Our own script averages the atoms' charges, and gives any maximum of the density on a bond between two like atoms of a non-metal or metalloid to those atoms.", "Electrons between the atoms, as in an electride, count as an atom's unless the density has a maximum there.", "The values leave out spin–orbit coupling."], "values": {"mean_charges_e": {"La": 1.66, "Rh": -0.73, "Ir": -1.39, "Ga": 0.39}, "charges_of_unlike_sites_e": {"Ir1": -1.17, "Ir2": -1.5, "Ga1": 0.45, "Ga2": 0.44, "Ga3": 0.34}, "mean_basin_volumes_Å3": {"La": 20.7, "Rh": 19.3, "Ir": 24.5, "Ga": 13.8}}, "structure": {"cell": {"a": 4.321, "c": 10.127}, "sites": [["La", "2g", 0, 0.5, 0.2403], ["Rh", "1a", 0, 0, 0], ["Ir", "1b", 0.5, 0.5, 0], ["Ir", "2g", 0, 0.5, 0.6302], ["Ga", "1c", 0.5, 0.5, 0.5], ["Ga", "1d", 0, 0, 0.5], ["Ga", "2g", 0, 0.5, 0.8782]], "relaxed_in": "r²SCAN", "starting_structure": "a calculated one from the Alexandria database"}, "ground_state": {"method": "r²SCAN", "program": "our DFT code", "energy_above_hull_meV_per_atom": 0, "magnetic_order": "none"}, "run_times": {"this_property": ["Our DFT code, r²SCAN single point with Bader charges (10 atoms, 486 k-points): 32 s on 4 vCPUs (AMD EPYC)."]}}